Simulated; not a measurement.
{"subject": "A step of wet etching: the W–O bond of WO₂(OH)–OWO₂OH, attacked in water by H₃O⁺ (hydrolysis), with 2 further water molecules", "context": "The cluster is a free molecule that stands for one site of WO₃, as on the metal in an oxidising bath, with no lattice to hold it. A metal starts with at most four neighbours here, fewer than it has in many solids, and so may react far more easily than its film. Its levels include its uptake of water, which is taken to be fast, so they aren't like for like with a nonmetal's. It can take up only the case's own few waters, which it shares with any second metal, so it may still have too few. The etchant is met in acid baths. Clusters and etchants are crossed systematically, so this needn't be a workable etch, and one step's rate isn't a film's etch rate.", "cluster_smiles": "[O]=[W](=[O])([OH])[O:2][W:1](=[O])(=[O])[OH]", "etchant_smiles": "[OH3+:3]", "numbered_atoms": "1 is the centre, 2 leaves it, and 3 or an atom like it attacks. Protons on N, O, S and halogens are free to move, so the names are of the starting forms.", "total_charge": 1, "method": {"search": "A learned potential (OrbMol-v2), with a correction for the solvent that we fitted to DFT, searched at random for the complexes, intermediates and saddles, with protons passing directly or by way of the other molecules. It kept only paths on which the named etchant breaks the named bond, though a water may bind the centre too, and which leave the cluster's other bonds whole. So an attack by another of the molecules, on another bond or on a capping group may be faster. It also left out structures with a further bridge to a metal, which can be much lower. Most of that search ran on a quicker network that we taught to copy the potential, which then refined the lowest. A second search tried more of the waters on each metal, and other ways of sharing them and their protons, at the minima and saddles of the likelier paths, and a third did so again at those that then seemed to decide the barrier. DFT converged those that seemed clearly lower, and ωB97M-V chose among them. B3LYP-D4 binds each of a metal's ligands about 10 kJ/mol more weakly than ωB97M-V. That, and its liking for H₃O⁺, were then allowed for in choosing those forms, the paths and the side wells. All structures are closed shells, so no path by way of radicals, or of the solid's own electrons and holes, was searched.", "structures_and_vibrations": "B3LYP-D4 in PySCF, in a C-PCM continuum of water with SMD's radii (but at least 2 Å for metals), then converged the lowest candidates, followed each saddle downhill to both its ends by relaxations in short steps, and gave the vibrations, by differences of its forces. Its basis is def2-SVP on H to F, and def2-TZVP on heavier atoms without the main groups' f functions, with diffuse functions on N, chalcogens and halogens. Every structure, vibration and energy here is from DFT or beyond. ", "energies": "Final energies are single points by PySCF, in the def2-TZVPD basis with density fitting, in SMD's continuum of water at 25 °C, with SMD18's radii for Br and I and at least 2 Å for each metal. Elements past Kr have def2's scalar-relativistic core potentials, and there is no other relativity, no spin–orbit coupling and no counterpoise correction. The second continuum is C-PCM, with 1.2 times the van der Waals radii (1.32 Å for H, and at least 2.4 Å for metals) and no surface tensions. The values in a vacuum are on the same structures. There most ions with two or more negative charges don't bind their last electrons, which only the basis holds in. CCSD(T) is a composite estimate of its basis limit in a vacuum, with ωB97M-V's solvation energy added: Hartree–Fock in quadruple zeta, MP2's correlation extrapolated from triple and quadruple zeta (both by PySCF), and Psi4's DLPNO-CCSD(T) less its local MP2 in triple zeta, with its normal cut-offs, but for a tight one on pairs and looser ones on triples. The bases are jun-cc-pV(n+d)Z for H, B to F and Al to Cl, cc-pwCVnZ for the d block, and aug-cc-pwCVnZ less its highest diffuse shell for the heavier p block, with core potentials from Cu on. The d block's outer cores and the heavier p block's d shells are correlated, and other cores are frozen. On 14 small reactions of ours, the local approximation was 0.014 eV (0.6% of their mean size) from canonical CCSD(T) on average, and at most 0.04 eV (3%), and bound every complex a little too weakly.", "charges_and_bond_orders": "Charges, Wiberg's bond orders (both in intrinsic atomic orbitals) and frontier levels are ωB97M-V's in SMD. Atoms are numbered by their lines in that point's own structure, and angles are in degrees.", "free_energies": "A free energy adds to each method's energy the zero-point and thermal terms of a rigid rotor and harmonic oscillator, with Grimme's free-rotor entropy for soft modes, at 1 mol/L. Each state is the lowest arrangement that was found for it, with no symmetry number or entropy of conformers, so values are for one bond. Changes of conformer and of hydrogen bonds, the moves of protons away from an intermediate's centre or within the reactants' and products' complexes, and a metal's uptake of water are all taken to be fast.", "barriers_and_rates": "The barrier is the largest rise in free energy along the path, from the separate reactants, their complex, or any intermediate that is reached before that rise's top. B3LYP-D4, with estimated thermal terms, judges which minima off the path are so reached. But where such a minimum seemed deep enough to raise the barrier, and its way in lay within about 30 kJ/mol of that top, ωB97M-V at 25 °C settles it for all methods. Every method's barrier is along the path that is lowest by ωB97M-V, which needn't be its own lowest. Rates are Eyring's, with no tunnelling or recrossing. The continuum is that of pure water at 25 °C at every temperature, which is a rough stand-in for a hot or concentrated bath, and its own entropy is counted in the energy. Bringing molecules together costs a gas's entropy here, so a barrier from the separate reactants probably grows too fast with temperature, by roughly 15 kJ/mol in 100 K, and these rates give no reliable activation energy."}, "known_errors": "These calculations missed their check against measurements, in every method. On 31 measured rates of molecules in water, ωB97M-V's barriers are 13 kJ/mol (17%) off on average, which is over a hundredfold in rate. It orders 49 of 53 clearly different pairs of molecules' rates rightly, but its differences are about as far off as the measured ones are large. Against 19 etch rates of Si, Ge and their compounds, each taken as one site's barrier, it's 27 kJ/mol (30%) off, and orders only 16 of 21 clear pairs rightly, so it doesn't predict selectivities. Its 22 activation energies are 30 kJ/mol (51%) too low on average. No molecule tested an oxidation, fluoride's attack on Si, or any bond of Si or Ge but Si–O, and nothing tested HfO₂, ZrO₂, a low-k film or any III–V compound but AlN. For metals, ωB97M-V's barriers are 15 kJ/mol (29%) too low on average for eight exchanges on dissolved Al and Ga. Against nine etch rates of metals' oxides they are 44 (54%) too low, and order only 8 of 14 clear pairs rightly. Water's own path also runs in such a bath, so a barrier above water's doesn't mean that this etchant slows the step. In our own tests, three new searches in place of the one, with an earlier and less thorough way of following them up, moved 102 barriers by 4 kJ/mol (6%) on average, 13 of them by over 10, and by at most 26. Converging and vibrating the structures again in a triple-zeta basis on every atom moved 21 smaller cases' barriers by 1.2 kJ/mol (1.4%) on average, and by at most 4. The forces leave out the grid's response. Adding it, on a finer grid, moved 34 structures' free energies by 0.3 kJ/mol on average (0.4% of a typical barrier), and by at most 3.", "separate_reactants": {"about": "The zero of every level is the cluster alone at 1 mol/L, and the etchant together with its waters at 1 mol/L, each in the continuum. Its metal has taken up no more water there, so the other levels include any that it then binds.", "cluster": {"centre": "W6", "centre's_charge": 2.16, "centre's_neighbours": [{"atoms": "W6–O5", "group": "O(W), which leaves", "length_ang": 1.892, "bond_order": 0.8, "charge": -0.81, "hydrogen_bonds_accepted": 0}, {"atoms": "W6–O7", "group": "OH", "length_ang": 1.877, "bond_order": 0.91, "charge": -0.78, "hydrogen_bonds_accepted": 0, "angle_from_the_leaving_atom": 113}, {"atoms": "W6–O8", "group": "O", "length_ang": 1.726, "bond_order": 1.68, "charge": -0.71, "hydrogen_bonds_accepted": 0, "angle_from_the_leaving_atom": 110}, {"atoms": "W6–O9", "group": "O", "length_ang": 1.725, "bond_order": 1.69, "charge": -0.71, "hydrogen_bonds_accepted": 0, "angle_from_the_leaving_atom": 109}], "highest_filled_eV": -11.31, "lowest_empty_eV": 0.129, "imaginary_modes_counted_as_real_per_cm": ["20i"]}, "etchant_with_its_waters": {"molecules": "H₃O⁺ + 2 H₂O", "highest_filled_eV": -12.399}}, "mechanism": "hydrolysis, in which the metal's uptake of water isn't counted as a step of its own", "lowest_path_found": [{"point": "the reactants' complex", "molecules": "W₂H₉O₁₀⁺", "free_energy_at_25_C_kJ_per_mol": {"ωB97M-V": -11.0, "PBE0-D3(BJ)": 4.9, "r²SCAN-D4": -10.0, "LC-ωPBE-D3(BJ)": -9.1, "ωB97M-V in C-PCM": -34.0}, "energy_without_thermal_terms_by_ωB97M-V_kJ_per_mol": -85.3, "centre": "W6", "centre's_charge": 2.12, "centre's_neighbours": [{"atoms": "W6–O5", "group": "O(W), which leaves", "length_ang": 1.89, "bond_order": 0.81, "charge": -0.79, "hydrogen_bonds_accepted": 0}, {"atoms": "W6–O7", "group": "O", "length_ang": 1.724, "bond_order": 1.72, "charge": -0.68, "hydrogen_bonds_accepted": 0, "angle_from_the_leaving_atom": 102}, {"atoms": "W6–O8", "group": "O", "length_ang": 1.739, "bond_order": 1.59, "charge": -0.74, "hydrogen_bonds_accepted": 1, "angle_from_the_leaving_atom": 109}, {"atoms": "W6–O9", "group": "OH", "length_ang": 1.901, "bond_order": 0.85, "charge": -0.8, "hydrogen_bonds_accepted": 0, "angle_from_the_leaving_atom": 123}, {"atoms": "W6–O11", "group": "OH₂", "length_ang": 2.507, "bond_order": 0.14, "charge": -0.7, "hydrogen_bonds_accepted": 1, "angle_from_the_leaving_atom": 77}]}, {"point": "saddle 1", "what": "Between the two ends of its descents, W6–O5 breaks.", "unstable_mode_per_cm": "46i", "that_mode_mostly_changes": ["O5–W6"], "free_energy_at_25_C_kJ_per_mol": {"ωB97M-V": 15.5, "PBE0-D3(BJ)": 31.6, "r²SCAN-D4": 21.3, "LC-ωPBE-D3(BJ)": 19.6, "ωB97M-V in C-PCM": -1.8}, "energy_without_thermal_terms_by_ωB97M-V_kJ_per_mol": -51.0, "note": "By ωB97M-V, with the thermal terms, it lies under a neighbouring minimum, and so is no barrier from that side.", "centre": "W6", "centre's_charge": 2.16, "centre's_neighbours": [{"atoms": "W6–O5", "group": "O(W), which leaves", "length_ang": 3.004, "bond_order": 0.04, "charge": -0.67, "hydrogen_bonds_accepted": 0}, {"atoms": "W6–O7", "group": "O", "length_ang": 1.715, "bond_order": 1.76, "charge": -0.65, "hydrogen_bonds_accepted": 0, "angle_from_the_leaving_atom": 170}, {"atoms": "W6–O8", "group": "O", "length_ang": 1.745, "bond_order": 1.54, "charge": -0.72, "hydrogen_bonds_accepted": 1, "angle_from_the_leaving_atom": 78}, {"atoms": "W6–O9", "group": "OH", "length_ang": 1.881, "bond_order": 0.91, "charge": -0.78, "hydrogen_bonds_accepted": 0, "angle_from_the_leaving_atom": 65}, {"atoms": "W6–O11", "group": "OH", "length_ang": 1.892, "bond_order": 0.84, "charge": -0.76, "hydrogen_bonds_accepted": 1, "angle_from_the_leaving_atom": 76}]}, {"point": "the products' complex", "molecules": "WH₇O₆⁺ + WH₂O₄", "free_energy_at_25_C_kJ_per_mol": {"ωB97M-V": 15.9, "PBE0-D3(BJ)": 27.5, "r²SCAN-D4": 20.5, "LC-ωPBE-D3(BJ)": 17.9, "ωB97M-V in C-PCM": 10.1}, "energy_without_thermal_terms_by_ωB97M-V_kJ_per_mol": -50.2, "centre": "W6", "centre's_charge": 2.17, "centre's_neighbours": [{"atoms": "W6–O5", "group": "OH₂(W), which leaves", "length_ang": 3.731, "bond_order": 0, "charge": -0.69, "hydrogen_bonds_accepted": 0}, {"atoms": "W6–O7", "group": "OH", "length_ang": 1.863, "bond_order": 0.96, "charge": -0.77, "hydrogen_bonds_accepted": 0}, {"atoms": "W6–O8", "group": "O", "length_ang": 1.722, "bond_order": 1.72, "charge": -0.68, "hydrogen_bonds_accepted": 0}, {"atoms": "W6–O9", "group": "OH", "length_ang": 1.888, "bond_order": 0.86, "charge": -0.77, "hydrogen_bonds_accepted": 1}, {"atoms": "W6–O12", "group": "O", "length_ang": 1.746, "bond_order": 1.54, "charge": -0.73, "hydrogen_bonds_accepted": 1}]}], "barrier": {"at_25_C_kJ_per_mol": {"ωB97M-V": 27.0, "PBE0-D3(BJ)": 31.6, "r²SCAN-D4": 31.3, "LC-ωPBE-D3(BJ)": 28.7, "ωB97M-V in C-PCM": 44.0}, "range_over_the_methods_kJ_per_mol": 17.0, "that_range_as_percent_of_ωB97M-V's_barrier": 63, "by_ωB97M-V_it_runs": "from the reactants' complex to the products' complex", "its_parts_by_ωB97M-V_kJ_per_mol": {"energy_in_a_vacuum": 47.9, "the_continuum": -12.8, "zero_point_energy": -4.5, "thermal_enthalpy": 1.7, "minus_T_times_entropy": -5.3}, "the_same_rise_by_the_structures'_B3LYP-D4_kJ_per_mol": 19.5}, "rates": [{"celsius": 25, "barrier_by_ωB97M-V_kJ_per_mol": 27.0, "log10_of_the_rate_per_second_with_1_mol_per_L_of_etchant": {"ωB97M-V": 8.1, "PBE0-D3(BJ)": 7.3, "r²SCAN-D4": 7.3, "LC-ωPBE-D3(BJ)": 7.8, "ωB97M-V in C-PCM": 5.1}}, {"celsius": 80, "barrier_by_ωB97M-V_kJ_per_mol": 26.4, "log10_of_the_rate_per_second_with_1_mol_per_L_of_etchant": {"ωB97M-V": 9.0, "PBE0-D3(BJ)": 6.7, "r²SCAN-D4": 8.2, "LC-ωPBE-D3(BJ)": 8.4, "ωB97M-V in C-PCM": 6.4}}, {"celsius": 160, "barrier_by_ωB97M-V_kJ_per_mol": 40.4, "log10_of_the_rate_per_second_with_1_mol_per_L_of_etchant": {"ωB97M-V": 8.1, "PBE0-D3(BJ)": 6.1, "r²SCAN-D4": 7.4, "LC-ωPBE-D3(BJ)": 7.6, "ωB97M-V in C-PCM": 7.8}}], "net_reaction": {"about": "That bond's reaction with the neutral reagent, between separate molecules in the continuum with no explicit water, each at 1 mol/L but for water, which is pure. Against eight measured equilibria, ωB97M-V's net reactions are 28 kJ/mol (109%) too favourable for the four in which HF replaces a borate's OH, and 6 (47%) off on average for the rest.", "smiles": "O + [O]=[W](=[O])([OH])[O][W](=[O])(=[O])[OH] >> [O]=[W](=[O])([OH])[OH] + [O]=[W](=[O])([OH])[OH]", "free_energy_at_25_C_kJ_per_mol": {"ωB97M-V": 1.2, "PBE0-D3(BJ)": 3.6, "r²SCAN-D4": 1.2, "LC-ωPBE-D3(BJ)": 4.3, "CCSD(T)": 12.2, "ωB97M-V in C-PCM": -3.8}, "energy_without_thermal_terms_by_ωB97M-V_kJ_per_mol": 19.2}, "starts_in_the_search": 11005, "doubts": ["Some of these results are doubtful; see the notes after them."], "series": ["MO₂(OH)–OMO₂OH, in which what changes is the element M", "WO₂(OH)–OWO₂OH with each etchant"], "structures_ang": {"the separate cluster": ["O -0.228 2.588 -0.839", "W -0.956 1.049 -1.123", "O -0.570 0.574 -2.736", "O -2.811 1.260 -0.918", "O -0.239 -0.227 0.076", "W 1.154 -0.671 1.278", "O 2.332 -1.953 0.576", "O 2.083 0.738 1.639", "O 0.449 -1.233 2.748", "H -3.438 0.774 -1.482", "H 2.223 -2.899 0.780"], "the reactants' complex": ["O -2.238 -1.260 -1.547", "W -0.623 -1.619 -0.661", "O -1.110 -3.018 0.182", "O 0.298 -2.483 -2.071", "O -0.878 -0.303 0.706", "W -0.846 1.514 1.224", "O -2.520 1.923 1.201", "O -0.139 2.460 -0.053", "O -0.315 2.077 2.961", "O 1.357 -1.457 0.145", "O 1.542 0.794 1.485", "O 0.199 0.219 -1.867", "H 0.922 -2.031 -2.663", "H -1.000 2.411 3.565", "H 1.811 0.664 2.410", "H 1.559 -0.618 0.658", "H 2.116 -1.671 -0.423", "H -2.339 -0.478 -2.119", "H 2.155 1.457 1.122", "H -0.082 0.311 -2.792", "H 0.132 1.109 -1.463"], "saddle 1": ["O -0.538 -1.023 2.551", "W 0.506 -1.008 0.969", "O 1.879 -1.932 1.454", "O -0.464 -2.951 0.346", "O 1.043 0.640 0.922", "W 0.509 2.633 -1.261", "O 0.391 3.945 -2.360", "O 1.101 1.256 -2.155", "O 1.736 3.205 0.045", "O -1.475 -0.424 0.009", "O -1.209 2.201 -0.597", "O 0.948 -1.150 -1.119", "H -1.430 -3.009 0.242", "H 0.456 -1.785 -1.669", "H -2.261 -0.593 0.553", "H 2.007 2.500 0.668", "H -0.543 -1.817 3.111", "H -1.976 2.789 -0.714", "H -0.183 -3.744 0.835", "H 0.998 -0.269 -1.600", "H -1.495 0.537 -0.229"], "the products' complex": ["O -1.058 -1.026 1.206", "W -1.054 -1.149 -0.526", "O -2.687 -1.489 -0.952", "O -0.233 -2.837 -0.772", "O -1.267 0.962 -0.695", "W 0.737 1.838 2.327", "O 0.019 0.354 3.196", "O 1.206 2.989 3.518", "O 2.141 1.307 1.183", "O -0.713 -0.720 -2.718", "O 1.116 -0.474 -0.716", "O -0.484 2.531 1.289", "H -0.517 -3.404 -1.510", "H 3.086 1.378 1.410", "H 1.750 -1.202 -0.812", "H -1.248 -1.221 -3.356", "H 0.198 -0.694 -3.058", "H -0.461 -0.268 2.575", "H 1.515 0.168 -0.084", "H -0.972 1.572 0.045", "H -1.075 1.385 -1.550"]}, "notes_on_the_results": {"doubts": ["The highest point of the climb is the products' complex, and no saddle, so the barrier is only a rough one."]}, "run_times": ["search by a learned potential (OrbMol-v2) plus a model of solvation, 6 runs (10 to 21 atoms): 83 to 912 s each on 16 vCPUs (AMD EPYC, Intel Xeon).", "convergence of saddles, with the descents to their ends, by B3LYP-D4 in C-PCM water, in PySCF, 2 runs (21 atoms): 642 to 1,091 s each on 8 vCPUs (AMD EPYC, Intel Xeon).", "relaxation of the lowest candidates by B3LYP-D4 in C-PCM water, in PySCF, 5 runs (11 to 21 atoms): 370 to 675 s each on 8 vCPUs (AMD EPYC, Intel Xeon).", "vibrations by B3LYP-D4 in C-PCM water, in PySCF, 4 runs (11 to 21 atoms): 156 to 1,069 s each on 16 vCPUs (AMD EPYC, Intel Xeon).", "def2-TZVPD single points in PySCF, in four functionals in SMD water, and in ωB97M-V also in C-PCM and a vacuum, 10 runs (3 to 21 atoms): 18 to 1,454 s each on 4 vCPUs (AMD EPYC, Intel Xeon).", "relaxation of the lowest candidates by B3LYP-D4 in C-PCM water, in PySCF, 3 runs (3 to 10 atoms): 17 to 128 s each on 4 vCPUs (AMD EPYC, Intel Xeon).", "vibrations by B3LYP-D4 in C-PCM water, in PySCF, 3 runs (3 to 10 atoms): 7 to 80 s each on 4 vCPUs (AMD EPYC).", "search by a learned potential (OrbMol-v2) plus a model of solvation, 2 runs (3 to 7 atoms): 10 to 144 s each on 4 vCPUs (AMD EPYC)."]}